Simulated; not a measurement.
{"formula": "Bi3O2F5", "space_group": "Pnma", "property": "refractive index and optical absorption", "method": {"name": "r²SCAN with spin–orbit coupling, by independent particles, with the shift that would give HSE06's gap without the coupling, and without excitons, local fields or phonons", "program": "dft", "known_error": "In our tests it missed 15 measured gaps of compounds of Tl, Pb or Bi by 0.4 eV on average, mostly too low, and eight refractive indices were 4% too high."}, "notes": ["Each transition is smeared by 0.1 eV, which limits how well an onset is placed.", "Local fields would lower the index and the absorption most for light polarised perpendicular to its layers. In our tests on four layered semiconductors, that index less the one within the layers was 0.2 to 0.6 too high, so a large birefringence may be half the real one, and a small one many times too small or of the wrong sign.", "The remaining notes are on the crystal's structure and ground state.", "With spin–orbit coupling a gap in r²SCAN is usually too narrow, so it needn't be nearer the real one than the gap without."], "caution": "The crystal's structure or ground state is in some doubt; see the notes after the results.", "structure": {"cell": {"a": 5.547, "b": 17.622, "c": 6.014}, "sites": [["Bi", "4c", 0.2422, 0.25, 0.0405], ["Bi", "8d", 0.1965, 0.5989, 0.964], ["O", "8d", 0.0171, 0.1706, 0.2641], ["F", "4c", 0.323, 0.25, 0.5875], ["F", "8d", 0.0752, 0.02, 0.2132], ["F", "8d", 0.1566, 0.1268, 0.8487]], "relaxed_in": "r²SCAN", "starting_structure": "a calculated one from the Materials Project"}, "values": {"refractive_index_at_long_wavelengths": 2.04, "electronic_permittivity": 4.18, "refractive_index_at_589_nm": 2.1, "refractive_index_at_589_nm_by_polarisation": {"along a": 2.13, "along b": 2.1, "along c": 2.08}, "birefringence_at_long_wavelengths": 0.046, "birefringence_at_589_nm": 0.051, "abbe_number": 25, "onset_of_direct_absorption_at_1_per_μm_eV": 4.47, "onset_above_band_gap_eV": 0.24, "onset_of_direct_absorption_at_10_per_μm_eV": 4.91, "direct_absorption_at_589_nm_per_μm": 0, "efficiency_of_an_ideal_solar_cell_0.5_μm_thick_by_direct_absorption_percent": 0.0}, "ground_state": {"method": "r²SCAN", "program": "dft", "energy_above_hull_meV_per_atom": 16, "magnetic_order": "none"}, "notes_on_the_results": {"notes": ["Every transition is moved up by 0.75 eV, which without the coupling would make the least direct gap 4.72 eV, as in HSE06. The coupling narrows r²SCAN's least direct gap by 0.43 eV, to 3.54 eV, which the shift makes 4.29 eV. It narrows r²SCAN's band gap by 0.41 eV, and the same change turns the 4.63 eV in HSE06 into 4.22 eV.", "Some polarisation reaches 1 per μm at 4.38 eV, and at 4.63 eV all of them do, a spread of 0.25 eV. By axis, it is first reached at 4.63 eV along a, 4.59 eV along b and 4.38 eV along c.", "Up to 11 eV, the mean ε₂, smoothed by 0.1 eV, has peaks of 7.1 at 5.8 eV, 5.6 at 7.8 eV and 5.3 at 9.3 eV.", "Without the coupling, by the same functional and shift, absorption would reach 1 per μm at 5.11 eV, which is 0.48 eV above its band gap of 4.63 eV; the spread between polarisations would be 0.35 eV; the index at 589 nm would be 2.04; the Abbe number would be 31.5; a film's efficiency would be 0.0%.", "The remaining notes are on the crystal's structure and ground state.", "Learned potentials relaxed some other structures of this formula and put them higher, and DFT didn't calculate them, so one may still be lower.", "The ground state's band edges weren't searched for again with spin–orbit coupling, so its gap with that may be too wide.", "Without spin–orbit coupling, a wide gap in r²SCAN of an oxide of Bi is typically within about 10% of the measured edge of absorption."]}, "run_times": {"this_property": ["r²SCAN single point (40 atoms, 18 k-points): 21 s on 4 vCPUs (AMD EPYC).", "r²SCAN single point (40 atoms, 72 k-points): 17 s on 16 vCPUs (AMD EPYC).", "HSE06 single point with band energies (40 atoms, 12 k-points, bands at 7 k-points): 44 s on 16 vCPUs (AMD EPYC).", "r²SCAN+SOC single point with band energies (40 atoms, 18 k-points, with a search for the band edges over many further k-points): 49 s on 16 vCPUs (AMD EPYC).", "r²SCAN+SOC single point with independent-particle optics (40 atoms, 72 k-points, 576-point k-mesh for the optics, 616 bands): 21 min on 16 vCPUs (AMD EPYC).", "r²SCAN single point with independent-particle optics (40 atoms, 72 k-points, 576-point k-mesh for the optics, 308 bands): 3.5 min on 16 vCPUs (AMD EPYC).", "r²SCAN single point with independent-particle optics (40 atoms, 32 k-points, 16-point k-mesh for the optics, 308 bands, k·p interpolation between the k-points): 2.8 min on 4 vCPUs (AMD EPYC).", "Together these used 7.3 vCPU-hours."]}}